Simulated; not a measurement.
{"formula": "SrPu2O8", "space_group": "C2/m", "property": "refractive index and optical absorption", "method": {"name": "r²SCAN by independent particles, moved to HSE06's gap, without excitons, local fields, phonons or spin–orbit coupling", "program": "dft", "known_error": "We have no test on magnets, and in our tests on 54 other crystals with direct gaps over 1.2 eV, it missed the refractive index measured below the gap by 3% on average."}, "notes": ["Spin–orbit coupling, which is left out, splits a partly filled f shell, and may change the gap and this spectrum markedly.", "The onsets share the error of HSE06's gap. We have no test on such magnets, and in our tests on four magnetic dioxides of actinides HSE06 missed the measured gap by 0.3 eV on average.", "The remaining notes are on the crystal's structure and ground state.", "A partly filled 5f shell has several states in r²SCAN, and a calculation can end in one that is up to 0.1 eV per atom above the lowest, with another gap and another ranking of the magnetic orders.", "r²SCAN puts the filled 5f levels of plutonium too high and the empty ones too low, so the real gap may be much wider than r²SCAN's, as it was by 1.5 to 2 eV in our tests of three dioxides.", "With spin–orbit coupling a gap in r²SCAN is usually too narrow, so it needn't be nearer the real one than the gap without.", "r²SCAN can choose the wrong magnetic order, or give one to a crystal that really has none."], "caution": "Some of these results are doubtful; see the notes after them.", "structure": {"cell": {"a": 10.104, "b": 6.799, "c": 5.593, "beta": 102.24}, "sites": [["Sr", "2a", 0, 0, 0], ["Pu", "4i", 0.2765, 0, 0.5288], ["O", "4i", 0.181, 0, 0.7631], ["O", "4i", 0.3753, 0, 0.3035], ["O", "8j", 0.1457, 0.2103, 0.3318]], "relaxed_in": "r²SCAN", "starting_structure": "a calculated one from the Alexandria database"}, "values": {"refractive_index_at_long_wavelengths": 2.13, "electronic_permittivity": 4.54, "refractive_index_at_589_nm": 2.29, "refractive_index_at_589_nm_by_polarisation": {"at 45° from a": 2.02, "at 33° from c": 2.12, "along b": 2.68}, "birefringence_at_long_wavelengths": 0.476, "birefringence_at_589_nm": 0.662, "abbe_number": null, "onset_of_direct_absorption_at_1_per_μm_eV": 2.73, "onset_above_band_gap_eV": 0.0, "onset_of_direct_absorption_at_10_per_μm_eV": 3.0, "direct_absorption_at_589_nm_per_μm": 0, "efficiency_of_an_ideal_solar_cell_0.5_μm_thick_by_direct_absorption_percent": 8.2}, "ground_state": {"method": "r²SCAN", "program": "dft", "energy_above_hull_meV_per_atom": 157, "magnetic_order": "antiferromagnetic"}, "notes_on_the_results": {"notes": ["Every transition is moved up by 1.54 eV, which makes the least direct gap 2.73 eV, as in HSE06. That is also its band gap.", "The transition across r²SCAN's least direct gap, at Γ, is weak: its Kane energy 2|p|²/m is 0.03 eV, as a mean over polarisations. No transition at that point up to 3.0 eV higher has a mean Kane energy of 1 eV.", "Some polarisation reaches 1 per μm at 2.73 eV, and at 3.23 eV all of them do, a spread of 0.50 eV. The first polarisation lies along b and the last at 28° from c, 90° apart.", "Up to 10 eV, the mean ε₂, smoothed by 0.1 eV, has peaks of 2.4 at 3.1 eV, 6.2 at 4.0 eV, 3.9 at 5.0 eV and 4.1 at 7.5 eV.", "The mean index rises by 0.1967 from 656 to 486 nm, for an Abbe number of 6.6, which doesn't count, since the crystal absorbs at or near those wavelengths.", "Sunlight (AM1.5G) offers 3.7 mA/cm² above the band gap of 2.73 eV, of which a film 500 nm thick on a mirror, with no reflection at its front, absorbs 3.7. With only the radiative loss of a perfect absorber with that gap, a film's efficiency would be 8.2%. That is as uncertain as the absorption near the edge.", "The shift exceeds the gap that it corrects, so the strength of the absorption near the edge is uncertain. Where that absorption is strong, the index is uncertain too, even at long wavelengths. In a magnet one shift for all transitions is crude, and those within an ion's own shell, which colour many such crystals, are missing. With Pu, spin–orbit coupling could lower the edge by anything from almost nothing to about 1.2 eV, and no value from this spectrum is corrected for that. If p, d or f levels of Pu form a band edge, spin–orbit coupling mixes them, which can brighten a weak or forbidden transition, though not one that parity forbids, and can shrink the spread between polarisations. r²SCAN misplaces the f levels of Pu, so the transitions from or to them are unreliable.", "The remaining notes are on the crystal's structure and ground state.", "The ground state's moments on plutonium are the spins alone, without the orbital moments that spin–orbit coupling brings. The real moments on plutonium, and their order, may be quite different, or they may vanish."]}, "run_times": {"this_property": ["HSE06 single point with band energies, 2 runs (11 atoms, 45 k-points, bands at 7 k-points, spin-polarised): 2.7 to 5.0 min each on 16 vCPUs (Intel Xeon).", "PBEsol+U single point, 2 runs (11 atoms, 18 k-points, spin-polarised): 14 to 26 s each on 4 vCPUs (Intel Xeon).", "PBEsol+U search for the lowest filling of the orbitals (11 atoms, 18 k-points, spin-polarised, light settings): 81 s on 4 vCPUs (Intel Xeon).", "r²SCAN single point with independent-particle optics, 2 runs (11 atoms, 216 k-points, spin-polarised): 81 s (1 k-point for the optics, 45 empty bands) and 3.4 min (68 empty bands, k·p interpolation between the k-points) on 16 vCPUs (Intel Xeon).", "Together these used 3.4 vCPU-hours."]}}